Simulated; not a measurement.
{"formula": "Ba2NiMnClF7", "space_group": "P2_1/m", "property": "magnetic ordering temperature, exchange couplings and magnons", "method": {"name": "r²SCAN+U (U = 2.4 eV on Ni and 1.7 eV on Mn) fit to collinear orders' energies, with a classical Monte Carlo", "program": "The DFT code and UppASD 6.0.2", "known_error": "On oxides and fluorides with a U it was mostly too low, and came within a quarter of the measured ordering temperature for 7 of 9 in our first test but only 1 of 11 in a second, where it gave 0.1 to 2 times the measured one, and it was far too high for a ferromagnetic iodide."}, "notes": ["These values belong to the calculated collinear order, which may well not be the real one, and another order would have others.", "The couplings are from the energies of collinear orders, with the relaxed crystal held. 13 runs were made, in cells of up to 48 atoms. The k-meshes have 12 to 24 points.", "The model leaves out anisotropy, which can hold a collinear order against a small gain.", "The Curie–Weiss temperature is much rougher than an ordering temperature, and can have the wrong sign where couplings compete.", "A coupling's neighbours are the number of such pairs that an atom of its first site has, on average.", "With a U the couplings and magnons may still be too strong. Classical spins order too low, which can hide that in the temperature.", "The remaining notes are on the crystal's structure and ground state.", "In our tests on five chlorides and bromides, the gap in r²SCAN with a U was up to 1.5 eV too narrow. We have tested no fluoride, whose gap may be several eV too narrow.", "r²SCAN+U can choose the wrong magnetic order, or give one to a crystal that really has none."], "caution": "Some of these results are doubtful; see the notes after them.", "structure": {"cell": {"a": 7.693, "b": 5.84, "c": 8.937, "beta": 106.12}, "sites": [["Ba", "2e", 0.1628, 0.25, 0.4072], ["Ba", "2e", 0.1984, 0.25, 0.9267], ["Ni", "2e", 0.6915, 0.25, 0.833], ["Mn", "2e", 0.6654, 0.25, 0.2676], ["Cl", "2e", 0.6185, 0.25, 0.5457], ["F", "2e", 0.7608, 0.25, 0.0668], ["F", "4f", 0.1387, 0.0033, 0.6526], ["F", "4f", 0.1244, 0.508, 0.1574], ["F", "4f", 0.5149, 0.0025, 0.8371]], "relaxed_in": "r²SCAN+U (U = 2.4 eV on Ni and 1.7 eV on Mn)", "starting_structure": "a measured one from the Crystallography Open Database"}, "values": {"curie_temperature_K": null, "mean_field_temperature_K": 131, "curie_weiss_temperature_K": -93, "model_keeps_the_order": false, "magnon_bandwidth_meV": null, "mean_spins_with_what_they_induce_μB": {"Ni": 2.0, "Mn": 5.0}, "chief_couplings": [{"pair": "Ni–Mn", "distance_Å": 3.94, "neighbours": 1, "spins": "opposed", "J_meV": -8.6}, {"pair": "Ni–Mn", "distance_Å": 3.94, "neighbours": 2, "spins": "opposed", "J_meV": -7.7}, {"pair": "Ni–Mn", "distance_Å": 5.0, "neighbours": 1, "spins": "opposed", "J_meV": -10.3}, {"pair": "Mn–Mn", "distance_Å": 5.58, "neighbours": 2, "spins": "parallel", "J_meV": -0.12}, {"pair": "Ni–Ni", "distance_Å": 5.67, "neighbours": 2, "spins": "parallel", "J_meV": -0.16}, {"pair": "Ni–Ni", "distance_Å": 5.84, "neighbours": 2, "spins": "parallel", "J_meV": -0.37}]}, "ground_state": {"method": "r²SCAN+U", "program": "dft", "energy_above_hull_meV_per_atom": 0, "magnetic_order": "ferrimagnetic", "kind_of_order_is_decided_in_this_method": false}, "notes_on_the_results": {"notes": ["They are fitted to E = −Σ J e·e over pairs of unit vectors, so a positive J favours parallel spins. There are 7 couplings, out to 5.8 Å, which take in those of longer bonds. Of the couplings, 1 is too small to tell from none, and taken as none. The fit has no separate term for one bond within that reach, at 5.84 Å, so its coupling is either missing or taken in by others. The fit misses the energies by 0.05 meV per spin, where those energies span 34 meV per spin.", "All of one atom's couplings add up to: Ni +33.3, Mn +34.1 meV. In such a sum each counts as positive where it favours this order. In the model, parallel spins lie 34 meV per spin above this order, with the structure held.", "Cooled in UppASD, the model ends in another collinear order, 0.16 meV per spin below this order. That gain is 0.9% of the cooled state's energy. In that state the Ni–Ni pairs at 5.67 Å that are parallel in this order have a mean cosine of −1.00.", "In a classical Monte Carlo (UppASD) the cooled state orders at 63 K, against 131 K in mean field. Since that state isn't the collinear order that was calculated, only the mean-field figure, which is nearly the same for both, is given as a value. In one direction its order has next to no stiffness, since its layers or chains are hardly coupled or since couplings cancel, and a lone layer or chain of such spins never quite orders. So the Monte Carlo's figure is only an estimate: the temperature at which the order spreads across the finite sample that was simulated, or across one of its layers. Whether and where the real crystal orders would depend on its anisotropy and on quantum fluctuations, which are left out. In a ferrimagnet the Curie–Weiss temperature describes only the susceptibility far above the transition, and says little about the transition itself.", "With the same couplings, quantum spins that all had one S would have mean-field and Curie–Weiss temperatures (S + 1)/S times as large as these classical ones. But the model's moments differ in size, and if the real spins do too, no such factor holds.", "The remaining notes are on the crystal's structure and ground state.", "The magnetic order is undecided, since the lowest states are too close to rank with confidence."]}, "run_times": {"this_property": ["r²SCAN+U single point, 5 runs (24 atoms, 24 k-points, spin-polarised): 34 to 54 s each on 4 vCPUs (AMD EPYC), summing to 3.8 min.", "r²SCAN+U single point, 8 runs (48 atoms, 12 k-points, spin-polarised): 16 to 29 s each on 16 vCPUs (AMD EPYC), summing to 3.0 min.", "UppASD, classical Heisenberg Monte Carlo temperature scan with the model's ground state (4 spins and 14 couplings per cell, supercells of some thousands of spins): 44 s on 16 vCPUs (AMD EPYC).", "Together these used 75 vCPU-minutes."]}}